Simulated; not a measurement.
{"formula": "ZnSnP2", "space_group": "I-42d", "property": "core-level shift in X-ray photoemission", "of": {"line": "P 2p", "reference": "CoP, in space group 62"}, "method": {"name": "r²SCAN without spin–orbit coupling, with a core electron taken out of one atom in a supercell of 64 atoms, and the valence electrons relaxed (ΔSCF). Our own script subtracts the reference crystal's result", "program": "VASP 6.6.1, with our DFT code and pydefect 0.10.1 for a charged supercell's images", "known_error": "In our tests on 31 lines of mostly covalent crystals with a gap and no oxygen or halogen, it missed the measured shifts by 0.3 eV on average, usually too high, and by about 0.9 in diamond, AlN and ZnS, while in ionic oxides most shifts were about 1 eV too high."}, "notes": ["The hole leaves the supercell charged. The screening part includes a correction of +0.17 eV for its periodic images, with the electrons' permittivity of 10.5 to 10.6 that our DFT code gives in r²SCAN.", "Counted from the valence band's top, as the known error's measurements of such crystals are too, a shift tells as much of that top as of the atom's charge. Counted from the Fermi level, as most spectra are, the line would lie higher by up to that top's real distance from the conduction band. The top is r²SCAN's, whose error differs between kinds of state, so a small shift between two crystals with unlike tops may be the functional's.", "A positive shift is a higher binding energy than the reference's. The initial-state part is from the level's depth in the ground state, and the screening part is positive where the hole is screened less well than in the reference. Satellites, vibrations and surfaces are left out.", "The level's depth is from the crystal's own cell, and the screening part from two runs of the supercell with the same settings, with the hole and without. There the hole's atom is a species of its own, and the others may have softer PAW files.", "The reference was calculated at its measured structure.", "The remaining notes are on the crystal's structure and ground state.", "The gap in r²SCAN is typically 20 to 30% too narrow, by our tests."], "values": {"binding_energy_from_the_valence_band_top_eV": 128.03, "binding_energy_shift_eV": -1.47, "initial_state_part_eV": -1.82, "screening_part_eV": 0.35, "counted_from": "the valence band's top", "reference_counted_from": "the Fermi level"}, "structure": {"cell": {"a": 5.65, "c": 11.325}, "sites": [["Zn", "4a", 0, 0, 0], ["Sn", "4b", 0, 0, 0.5], ["P", "8d", 0.2283, 0.25, 0.125]], "relaxed_in": "r²SCAN", "starting_structure": "a calculated one from the Materials Project"}, "ground_state": {"method": "r²SCAN", "program": "our DFT code", "energy_above_hull_meV_per_atom": 0, "magnetic_order": "none"}, "run_times": {"this_property": ["Our DFT code, r²SCAN DFPT permittivity and Born charges with their ground state (8 atoms, 5×5×5 k-mesh, 8×8×8 k-mesh for the density and further k-points of its own for the field's response): 22 s on 16 vCPUs (AMD EPYC).", "pydefect, image-charge correction: 2 s on 4 vCPUs (AMD EPYC).", "Its runs, timed or not, include those on its reference."]}}